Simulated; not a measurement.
{"formula": "InS", "space_group": "Pnnm", "property": "phonon-limited carrier mobility", "of": {"carriers": "electrons"}, "method": {"name": "Iterated Boltzmann equation with all phonons and electron–phonon matrix elements in PBEsol at the structure given, dipoles and quadrupoles included, on bands that our own script fitted to HSE06's, without spin–orbit coupling", "program": "ABINIT 10.8.3, and our DFT code for HSE06's bands", "known_error": "It leaves out defects, dopants and two-phonon scattering, and in our tests on ten mobilities it gave 0.7 to 3.2 times the measured value, and typically 1.7 times."}, "notes": ["The conductivity mass is the harmonic mean over three axes.", "Values without an axis are means over directions.", "The acoustic phonons' share is that of the resistivity's mean over directions, on the coarser mesh of wavevectors.", "The remaining notes are on the crystal's structure and ground state.", "The gap in r²SCAN is typically 20 to 30% too narrow, by our tests."], "caution": "The crystal's structure or ground state is in some doubt; see the notes after the results.", "structure": {"cell": {"a": 4.706, "b": 10.657, "c": 3.964}, "sites": [["In", "4g", 0.124, 0.1194, 0], ["S", "4g", 0.0419, 0.6552, 0]], "relaxed_in": "r²SCAN", "starting_structure": "a measured one from the Crystallography Open Database"}, "values": {"drift_mobility_300K_cm2_per_V_s": 100, "drift_mobility_by_axis_300K_cm2_per_V_s": {"a": 56, "b": 160, "c": 89}, "weighted_mobility_300K_cm2_per_V_s": 55, "diffusion_coefficient_300K_cm2_per_s": 2.6, "momentum_relaxation_time_300K_fs": 22, "acoustic_branches_share_of_resistance_to_nearest_5_percent": 10, "conductivity_mass_300K_in_electron_masses": 0.38, "conductivity_mass_by_axis_300K_in_electron_masses": {"a": 0.72, "b": 0.23, "c": 0.48}, "density_of_states_mass_of_all_valleys_300K_in_electron_masses": 0.67, "effective_density_of_states_300K_1e19_per_cm3": 1.4, "modelled_seebeck_coefficient_at_1e18_per_cm3_300K_microvolt_per_K": -400, "modelled_highest_power_factor_300K_microwatt_per_cm_K2": 6.4, "electronic_permittivity": 7.7, "static_permittivity": 14.0, "highest_phonon_energy_meV": 40}, "ground_state": {"method": "r²SCAN", "program": "our DFT code", "energy_above_hull_meV_per_atom": 0, "magnetic_order": "none"}, "notes_on_the_results": {"notes": ["The electrons lie in two valleys near k = (0, 0.29, 0) in the cell's reciprocal vectors. The band's next minimum is 0.38 eV further from the gap, in two valleys near k = (0.35, 0, 0) in the cell's reciprocal vectors. The valleys' places and number are PBEsol's.", "The permittivities are PBEsol's, with its gap widened by 0.86 eV, as much as HSE06 widens it between PBEsol's edges. 1/ε∞ − 1/ε₀, together with the polar phonons' energy, sets how strongly those of long wavelength scatter. At shorter wavelengths the scattering keeps more of PBEsol's own screening.", "The Seebeck coefficient and the power factor are from a model with these carriers alone, in which the conductivity is a power of the energy, fitted to the Boltzmann equation's solution. The power factor is the highest within the doping that the model covers, at about 2 × 10¹⁹ per cm³. The model leaves out scattering by dopants, screening by their carriers, and phonon drag. In our tests on 19 samples of seven crystals, within the doping that it covers, it gave 0.3 to 1.4 times the measured Seebeck coefficients, and typically 0.8 times. It gave 1.2 to 6 times four measured power factors.", "With PBEsol's own bands (conductivity mass 0.37 mₑ) and electronic permittivity (9.2), the mobility would be about the same. With a third as many wavevectors for the carriers, the mobility is 17% higher, so a finer mesh would probably lower it further. That is for the mean. The coarser mesh gives 64 along a, 190 along b and 110 along c.", "The remaining notes are on the crystal's structure and ground state.", "Its volume ends 7% larger than in the measured structure from which it began, which is beyond the usual error."]}, "run_times": {"this_property": ["ABINIT, PBEsol search for band valleys with its ground state (8 atoms): 5.0 min on 32 vCPUs (AMD EPYC).", "ABINIT, PBEsol DFPT electron–phonon coupling with its ground state and iterative Boltzmann mobilities (8 atoms, 32-point q-mesh, k-meshes up to 34×22×48 near the band edge): 37 min on 60 vCPUs (AMD EPYC)."]}}